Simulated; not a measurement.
{"formula": "Sr2PdAlO6", "space_group": "R-3m", "property": "magnetic ground state among collinear orders", "method": {"name": "r²SCAN", "program": "dft", "known_error": "On oxides and halides that come out as metals without a U in our tests, it told rightly whether a magnet has a net moment or is an antiferromagnet in 25 of 44, and gave moments to 32 of 38 that have no magnetic order. Its competing phases and elements may have used any of our builds. Put on one zero, their energies agreed within 0.13 meV per atom in nine of ten, but about one magnetic run in fifty ended in another state."}, "notes": ["The moments are spins alone, and a site's is that within a sphere whose radius is about 0.4 of its atom's shortest bond.", "A label such as O2 counts that element's sites, in the structure's order.", "Without a U, r²SCAN can turn an insulating oxide or halide with moments into a metal.", "r²SCAN can give a metal moments that are too large, or that the real one lacks, and can choose the wrong order."], "caution": "Some of these results are doubtful; see the notes after them.", "values": {"magnetic_order": "ferromagnetic", "kind_of_order_is_decided_in_this_method": false, "net_moment_μB_per_formula_unit": 1.0, "magnetisation_T": 0.096, "site_moments_μB": {"Pd": 0.23, "O2": 0.22}, "spin_polarisation_at_fermi_level_percent": -100, "whole_band_gap_of_the_insulating_spin_eV": 1.84, "list_of_orders": [{"order": "parallel spins", "energy_meV_per_magnetic_atom": 0}, {"order": "spins opposed in none of the O2–O2 pairs at 2.87 Å, all of the Pd–Pd pairs at 5.00 Å and all of the O2–O2 pairs at 7.27 Å", "energy_meV_per_magnetic_atom": 0.6}, {"order": "spins opposed in 2/3 of the O2–O2 pairs at 2.87 Å and 2/3 at 7.27 Å (0.1 μB on Pd)", "energy_meV_per_magnetic_atom": 38}]}, "structure": {"cell": {"a": 5.512, "c": 27.669}, "sites": [["Sr", "6c", 0, 0, 0.1262], ["Sr", "6c", 0, 0, 0.2847], ["Pd", "6c", 0, 0, 0.4097], ["Al", "3a", 0, 0, 0], ["Al", "3b", 0, 0, 0.5], ["O", "18h", 0.1555, 0.8445, 0.457], ["O", "18h", 0.1599, 0.8401, 0.0387]], "relaxed_in": "r²SCAN", "starting_structure": "a calculated one from the Alexandria database"}, "ground_state": {"method": "r²SCAN", "program": "dft", "energy_above_hull_meV_per_atom": 73}, "notes_on_the_results": {"notes": ["By their coarse meshes of k-points, the list's energies can be several meV off.", "The polarisation is averaged over about 0.1 eV, and is negative since it favours the minority spin.", "The magnetic order is undecided, since the lowest states are too close to rank with confidence. One of them has opposed spins and no net moment, and the values are for another.", "This is the lowest state found from 11 collinear starts. The list's distances and energies, per Pd, are from rougher runs with fewer k-points, on the structure relaxed from parallel spins. With the full k-points, and relaxed only where that promised a gain, the best other state lies 0.5 meV per Pd higher. The list leaves out further states, from +41 up.", "The Pd ions lie on a symmetry axis and, by a rough count from the net moment, may have their d level partly filled. Uniform strains that split it led to no clearly lower state, but no run started from a Jahn–Teller distortion that alternates from ion to ion. So r²SCAN could have missed a gap that needs such a distortion, or an order of the orbitals or charges.", "It is a half-metal, with its gap in the majority spin."]}}